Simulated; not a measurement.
{"formula": "Hf2Co2Ir2GaAl", "space_group": "P-4m2", "property": "plasma frequency and Fermi velocity", "method": {"name": "r²SCAN", "program": "The DFT code and BoltzTraP2 26.3.1", "known_error": "In our tests on 28 metals, its plasma frequencies missed the measured ones by 13% in the median and were mostly too high, most of all in the magnets Fe and FeSn, at 1.7 and 2.6 times the measured."}, "notes": ["BoltzTraP2 interpolated the bands from 288 irreducible k-points. The sums over the Fermi surface are at 300 K, without spin–orbit coupling. The plasma frequency is Drude's, unscreened. All electrons are taken to have one mean free path λ, which isn't calculated. Correlations that make electrons heavier are left out.", "These are the figures of the magnetic order that is given, and can change much with that order.", "The remaining notes are on the crystal's structure and ground state.", "r²SCAN can give a metal moments that are too large, or that the real one lacks, and can choose the wrong order."], "values": {"plasma_frequency_eV": 3.46, "rms_fermi_velocity_1e5_m_per_s": 4.97, "resistivity_times_mean_free_path_1e-16_ohm_m2": 21.5, "lowest_plasma_frequency_eV": 3.34, "highest_plasma_frequency_eV": 3.52, "resistivity_times_mean_free_path_along_best_axis_1e-16_ohm_m2": 21.1, "resistivity_times_mean_free_path_along_worst_axis_1e-16_ohm_m2": 22.3}, "structure": {"cell": {"a": 4.378, "c": 6.197}, "sites": [["Hf", "1a", 0, 0, 0], ["Hf", "1c", 0.5, 0.5, 0.5], ["Co", "2g", 0, 0.5, 0.2505], ["Ir", "2g", 0, 0.5, 0.7469], ["Ga", "1b", 0.5, 0.5, 0], ["Al", "1d", 0, 0, 0.5]], "relaxed_in": "r²SCAN", "starting_structure": "a calculated one from the Open Quantum Materials Database"}, "ground_state": {"method": "r²SCAN", "program": "dft", "energy_above_hull_meV_per_atom": 0, "magnetic_order": "antiferromagnetic"}, "notes_on_the_results": {"notes": ["The plasma frequency is 3.52 eV in the ab plane and 3.34 along c, with a root mean square of 3.46. On their own k-mesh, these sums have 0.28 states per eV and atom at the Fermi level.", "The resistivity times λ is 21.1 × 10⁻¹⁶ Ω m² in the ab plane and 22.3 along c, with a harmonic mean of 21.5."]}, "run_times": {"this_property": ["r²SCAN single point with band energies, 3 runs (8 atoms, 720 k-points, spin-polarised): from 26 s (bands at 123 k-points) to 51 s (bands at 320 k-points) on 16 vCPUs (AMD EPYC), summing to 2.0 min.", "BoltzTraP2, band interpolation and Boltzmann transport, 2 runs (8 atoms, 6 bands): 6 s (288 irreducible k-points) and 8 s (123 irreducible k-points) on 4 vCPUs (AMD EPYC).", "Together these used 33 vCPU-minutes."]}}